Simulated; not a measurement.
{"formula": "K3Ta2AsS11", "space_group": "Cc", "property": "formation and cohesive energy", "units": {"formation energy": "eV per atom", "cohesive energy": "eV per atom"}, "notes": ["The measured volume is a single paper's, mostly at room temperature, and other papers' can differ from it by 1 or 2%.", "These energies are for 0 K, without zero-point motion, and without spin–orbit coupling unless their method names it.", "The starting structure is a measured one from the Crystallography Open Database, with 34 atoms in the primitive cell.", "A method without structure_from relaxed the crystal itself. Its time sums all of its runs on this crystal, with any search of magnetic orders. A method with structure_from starts from that ground state, whose runs its time leaves out, and so does one with relaxed_again_from, which then relaxes the crystal by its own method. Runs on elements and free atoms, which many crystals share, are mostly left out too. Machines differ, so like runs' times can differ severalfold. K-points are counted before symmetry."], "caution": "Some of these results are doubtful; see the notes after them.", "calculated": {"the local density approximation": [{"method": "LDA", "program": "our DFT code", "notes": ["Its PAW files were made for PBE, and in tests two programs' LDA formation energies typically differed by 0.01 eV per atom, and by 0.02 in oxides."], "values": {"formation energy": -0.891}, "volume_above_measured_percent": -7.1, "vCPU_hours": 1.1, "longest_run": "Our DFT code, LDA single point with band energies (34 atoms, 18 k-points, bands at 69 k-points): 97 s on 16 vCPUs (Intel Xeon)"}], "GGAs": [{"method": "BLYP", "program": "our DFT code", "caution": "Some of these results are doubtful; see the notes after them.", "values": {"formation energy": -0.886}, "volume_above_measured_percent": 21.7, "vCPU_hours": 1.0, "longest_run": "Our DFT code, BLYP single point with band energies (34 atoms, 12 k-points, bands at 49 k-points): 70 s on 16 vCPUs (Intel Xeon)"}, {"method": "PBE", "program": "VASP 6.6.1", "values": {"formation energy": -0.844}, "volume_above_measured_percent": 10.6}, {"method": "PBE", "program": "our DFT code", "values": {"formation energy": -0.848}, "volume_above_measured_percent": 10.8, "vCPU_hours": 1.1, "longest_run": "Our DFT code, PBE single point with band energies (34 atoms, 12 k-points, bands at 54 k-points): 74 s on 16 vCPUs (Intel Xeon)"}, {"method": "PBEsol", "program": "our DFT code", "values": {"formation energy": -0.863}, "volume_above_measured_percent": 0.2, "vCPU_hours": 1.2, "longest_run": "Our DFT code, PBEsol relaxation (34 atoms, 12 k-points, 10 steps): 84 s on 16 vCPUs (Intel Xeon)"}, {"method": "PBEsol", "program": "VASP 6.6.1", "values": {"formation energy": -0.859}, "volume_above_measured_percent": 0.2}, {"method": "revPBE", "program": "our DFT code", "caution": "Some of these results are doubtful; see the notes after them.", "values": {"formation energy": -0.805}, "volume_above_measured_percent": 29.5, "vCPU_hours": 1.0, "longest_run": "Our DFT code, revPBE single point with band energies (34 atoms, 12 k-points, bands at 49 k-points): 56 s on 16 vCPUs (Intel Xeon)"}, {"method": "RPBE", "program": "our DFT code", "caution": "Some of these results are doubtful; see the notes after them.", "values": {"formation energy": -0.804}, "volume_above_measured_percent": 30.7, "vCPU_hours": 1.4, "longest_run": "Our DFT code, RPBE relaxation (34 atoms, 12 k-points, 16 steps): 2.4 min on 16 vCPUs (Intel Xeon)"}], "GGAs with dispersion forces": [{"method": "BEEF-vdW", "program": "VASP 6.6.1", "values": {"formation energy": -0.87}, "volume_above_measured_percent": 11.1}, {"method": "optB86b-vdW", "program": "VASP 6.6.1", "values": {"formation energy": -0.909}, "volume_above_measured_percent": 0.1}, {"method": "optB88-vdW", "program": "VASP 6.6.1", "values": {"formation energy": -0.942}, "volume_above_measured_percent": 1.8}, {"method": "PBE+D3", "program": "our DFT code", "values": {"formation energy": -0.882}, "volume_above_measured_percent": -1.2, "vCPU_hours": 0.93, "longest_run": "Our DFT code, PBE+D3 single point with band energies (34 atoms, 12 k-points, bands at 58 k-points): 63 s on 16 vCPUs (Intel Xeon)"}, {"method": "rev-vdW-DF2", "program": "VASP 6.6.1", "values": {"formation energy": -0.9}, "volume_above_measured_percent": 0.5}, {"method": "revPBE+D3", "program": "our DFT code", "values": {"formation energy": -0.893}, "volume_above_measured_percent": -3.4, "vCPU_hours": 0.94, "longest_run": "Our DFT code, revPBE+D3 single point with band energies (34 atoms, 12 k-points, bands at 60 k-points): 64 s on 16 vCPUs (Intel Xeon)"}, {"method": "rVV10", "program": "VASP 6.6.1", "values": {"formation energy": -0.889}, "volume_above_measured_percent": 2.2}, {"method": "vdW-DF-cx", "program": "VASP 6.6.1", "values": {"formation energy": -0.895}, "volume_above_measured_percent": -0.3}, {"method": "vdW-DF2", "program": "VASP 6.6.1", "values": {"formation energy": -0.96}, "volume_above_measured_percent": 11.5}, {"method": "vdW-DF3-opt2", "program": "VASP 6.6.1", "values": {"formation energy": -0.904}, "volume_above_measured_percent": -0.9}], "meta-GGAs": [{"method": "LAK", "program": "VASP 6.6.1", "values": {"formation energy": -0.997}, "volume_above_measured_percent": 6.1}, {"method": "MS2", "program": "VASP 6.6.1", "values": {"formation energy": -0.912}, "volume_above_measured_percent": 5.6}, {"method": "revTPSS", "program": "VASP 6.6.1", "notes": ["In our tests this functional took one or more elements, which it isn't run on, to energies that seem too low by over 0.1 eV per atom. A compound could do the same."], "values": {"formation energy": -0.874}, "volume_above_measured_percent": 6.1}, {"method": "r²SCAN", "program": "our DFT code", "values": {"formation energy": -0.983, "cohesive energy": 4.15}, "volume_above_measured_percent": 5.3, "vCPU_hours": 1.2, "longest_run": "Our DFT code, r²SCAN single point with band energies (34 atoms, 12 k-points, bands at 59 k-points): 81 s on 16 vCPUs (Intel Xeon)"}, {"method": "r²SCAN", "program": "VASP 6.6.1", "values": {"formation energy": -0.985, "cohesive energy": 4.13}, "volume_above_measured_percent": 5.2}, {"method": "r²SCAN", "program": "ABINIT 10.8.3", "values": {"formation energy": -0.985}, "volume_above_measured_percent": 5.5}, {"method": "r²SCAN+D3", "program": "our DFT code", "values": {"formation energy": -0.991}, "volume_above_measured_percent": 0.4, "vCPU_hours": 1.2, "longest_run": "Our DFT code, r²SCAN+D3 single point with band energies (34 atoms, 12 k-points, bands at 59 k-points): 80 s on 16 vCPUs (Intel Xeon)"}, {"method": "r²SCAN+D4", "program": "our DFT code", "values": {"formation energy": -0.982}, "volume_above_measured_percent": 2.2, "vCPU_hours": 1.0, "longest_run": "Our DFT code, r²SCAN+D4 single point with band energies (34 atoms, 12 k-points, bands at 59 k-points): 61 s on 16 vCPUs (AMD EPYC)"}, {"method": "r²SCAN+rVV10", "program": "our DFT code", "values": {"formation energy": -0.984, "cohesive energy": 4.3}, "volume_above_measured_percent": 0.6, "vCPU_hours": 1.3, "longest_run": "Our DFT code, r²SCAN+rVV10 single point with band energies (34 atoms, 12 k-points, bands at 59 k-points): 75 s on 16 vCPUs (Intel Xeon)"}, {"method": "r²SCAN-L", "program": "VASP 6.6.1", "notes": ["In our tests this functional took one or more elements, which it isn't run on, to energies that seem too low by over 0.1 eV per atom. A compound could do the same."], "values": {"formation energy": -0.958}, "volume_above_measured_percent": 4.2}, {"method": "SCAN", "program": "VASP 6.6.1", "values": {"formation energy": -0.968}, "volume_above_measured_percent": 3.5}, {"method": "r²SCAN+rVV10, corrected for spin–orbit coupling", "program": "our DFT code", "structure_from": "r²SCAN+rVV10", "spin_orbit_shift_from": {"formation energy": "r²SCAN+rVV10+SOC in our DFT code"}, "values": {"formation energy": -0.982}, "vCPU_hours": 0.34, "longest_run": "Our DFT code, r²SCAN+rVV10+SOC single point with band energies (34 atoms, 12 k-points, bands at 13 k-points): 76 s on 16 vCPUs (AMD EPYC)"}, {"method": "r²SCAN, corrected for spin–orbit coupling", "program": "our DFT code", "structure_from": "r²SCAN", "spin_orbit_shift_from": {"formation energy": "r²SCAN+SOC in our DFT code"}, "values": {"formation energy": -0.98}, "vCPU_hours": 0.25, "longest_run": "Our DFT code, r²SCAN+SOC single point with band energies (34 atoms, 8 k-points, bands at 13 k-points): 57 s on 16 vCPUs (Intel Xeon)"}], "hybrid functionals": [{"method": "B3LYP", "program": "our DFT code", "caution": "Some of these results are doubtful; see the notes after them.", "values": {"formation energy": -0.972}, "volume_above_measured_percent": 17.1, "vCPU_hours": 3.0, "longest_run": "Our DFT code, B3LYP relaxation (34 atoms, 9 k-points, 10 steps): 1.8 min on 32 vCPUs (AMD EPYC)"}, {"method": "HSE06", "program": "our DFT code", "values": {"formation energy": -0.928}, "volume_above_measured_percent": 9.0, "vCPU_hours": 2.9, "longest_run": "Our DFT code, HSE06 relaxation (34 atoms, 9 k-points, 9 steps): 75 s on 32 vCPUs (AMD EPYC)"}, {"method": "HSE06", "program": "VASP 6.6.1", "values": {"formation energy": -0.92}, "volume_above_measured_percent": 8.8}, {"method": "HSE06+D3", "program": "our DFT code", "values": {"formation energy": -0.955}, "volume_above_measured_percent": -4.4, "vCPU_hours": 2.3, "longest_run": "Our DFT code, HSE06+D3 relaxation (34 atoms, 9 k-points, 9 steps): 70 s on 32 vCPUs (AMD EPYC)"}, {"method": "HSEsol", "program": "our DFT code", "values": {"formation energy": -0.945}, "volume_above_measured_percent": 1.6, "vCPU_hours": 9.2, "longest_run": "Our DFT code, HSEsol relaxation (34 atoms, 9 k-points, 7 steps): 10 min on 32 vCPUs (AMD EPYC)"}, {"method": "PBE0", "program": "our DFT code", "values": {"formation energy": -0.94}, "volume_above_measured_percent": 8.8, "vCPU_hours": 2.7, "longest_run": "Our DFT code, PBE0 relaxation (34 atoms, 9 k-points, 10 steps): 1.7 min on 32 vCPUs (AMD EPYC)"}, {"method": "r²SCAN0", "program": "our DFT code", "values": {"formation energy": -1.023}, "volume_above_measured_percent": 5.1, "vCPU_hours": 2.2, "longest_run": "Our DFT code, r²SCAN0 relaxation (34 atoms, 9 k-points, 8 steps): 70 s on 32 vCPUs (AMD EPYC)"}, {"method": "r²SCANh", "program": "our DFT code", "values": {"formation energy": -0.999}, "volume_above_measured_percent": 5.3, "vCPU_hours": 2.3, "longest_run": "Our DFT code, r²SCANh relaxation (34 atoms, 9 k-points, 8 steps): 67 s on 32 vCPUs (AMD EPYC)"}, {"method": "HSE06, corrected for spin–orbit coupling", "program": "our DFT code", "structure_from": "HSE06", "spin_orbit_shift_from": {"formation energy": "r²SCAN+SOC in our DFT code"}, "values": {"formation energy": -0.926}, "vCPU_hours": 2.2, "longest_run": "Our DFT code, HSE06+SOC single point with band energies (34 atoms, 4 k-points, bands at 2 k-points): 3.6 min on 32 vCPUs (AMD EPYC)"}]}, "without_a_value": [{"methods": ["AM05 in VASP"], "why": "It ran, and gave no value of this that we count. Its report says: Elemental S couldn't be calculated in AM05, so there is no formation energy."}, {"methods": ["OFR2 in VASP"], "why": "Our set-up doesn't run it."}], "notes_on_the_results": {"notes_on_several_methods": [{"methods": ["BLYP", "revPBE", "RPBE", "B3LYP"], "note": "Its relaxation moved far from the starting structure, so its bonding may differ from the real crystal's."}, {"methods": ["r²SCAN", "r²SCAN, corrected for spin–orbit coupling"], "note": "Its formation energy is from bcc K (space group Im-3m), bcc Ta (space group Im-3m), black As (space group Cmce, not its usual form) and orthorhombic S₈ (space group Fddd)."}]}}